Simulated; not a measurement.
{"formula": "Al7BN8", "space_group": "Cm", "property": "a dopant's or impurity's charge states, levels and formation energy", "of": {"defect": "Ru on B's site"}, "series": ["Guests on B's site in Al7BN8 (Cm)", "Ru on B's site in different crystals"], "results": {"r²SCAN": {"method": {"name": "r²SCAN supercell at one k-point, searched from several starting structures in PBEsol, corrected for its size, and set against HSE06's band edges, with the energies of the states that are stable or nearly so from a larger supercell of 240 atoms", "program": "VASP 6.6.1 for the supercells and the alignment of the band edges, and our DFT code for the host's permittivities, gap in HSE06 and competing phases, with our own scripts for the search, the relaxations and the size correction", "known_error": "As it's run here, against 33 measured levels of 4d and 5d metals on a site (21 in Si or Ge), this method was 0.18 eV off on average, or 14% of the gap (35% at worst), and mostly too high, where guessing mid-gap is 26% off. Any that it didn't find in the gap (5) count as at its edge. That passed our mark. The tests of the method as it's run here weren't blind: the calculation, and our rules for which values count, were refined after results on those cases had been seen, though nothing was fitted to them. Formation energies were checked only for 8 interstitial 3d metals in Si, and were 0.43 eV (16%) from measured ones on average, and mostly too low.", "formation_energies": "They are VASP's, all lowered by 0.07 eV, which is our DFT code's difference from it on single points at a charge of 0, each with its own elements. That is because VASP's PAW files here are lighter."}, "values": {"host_band_gap_in_HSE06_eV": 5.08, "stable_charges": [3, 2, 1, 0, -1, -2], "transition_levels": [{"charges": "+3/+2", "above_valence_band_eV": 0.2, "below_conduction_band_eV": 4.88}, {"charges": "+2/+1", "above_valence_band_eV": 0.9, "below_conduction_band_eV": 4.18}, {"charges": "+1/0", "above_valence_band_eV": 2.42, "below_conduction_band_eV": 2.66}, {"charges": "0/-1", "above_valence_band_eV": 3.06, "below_conduction_band_eV": 2.03}, {"charges": "-1/-2", "above_valence_band_eV": 4.11, "below_conduction_band_eV": 0.97}], "formation_energy_with_fermi_level_at_valence_band_top_eV": {"+3": -1.71, "+2": -1.51, "+1": -0.61, "0": 1.81, "-1": 4.87, "-2": 8.98, "-3": 14.22, "-4": 20.1}, "formation_energy_with_fermi_level_in_mid_gap_eV": 1.81, "growth_for_these_energies": {"favours_the_defect": "most", "chemical_potentials_from_elements_at_0_K_eV": {"Ru": 0.0, "B": -1.72}, "in_equilibrium_with": ["the phases into which the crystal would decompose, in its place", "N₂ gas at 1000 K and 1 bar", "elemental Ru", "solid BN from the Materials Project"]}, "unpaired_electrons": {"+3": 2, "+2": 1, "+1": 0, "0": 1, "-1": 2, "-2": 3}, "capture_of_a_carrier": {"charge_before": 1, "captures": "electron", "zero_phonon_line_eV": 2.66, "relaxation_energy_eV": 0.74, "mean_phonon_energy_meV": 87, "huang_rhys_factor": 8.5, "classical_barrier_to_nonradiative_capture_eV": 1.25, "emission_peak_if_radiative_eV": 1.93, "emission_width_at_300_K_eV": 0.62}}, "bader_charges": {"method": "Bader's partition of r²SCAN's density in our DFT code, on VASP's structures and spins, in units of e. They are usually much smaller than formal charges.", "by_the_cell's_charge": {"+3": {"guest": 1.65, "atom_that_it_replaces": 2.16, "nearest_neighbours": [{"element": "N", "count": 4, "mean_charge": -1.79, "in_the_perfect_crystal": -2.41}]}, "+2": {"guest": 1.48, "atom_that_it_replaces": 2.16, "nearest_neighbours": [{"element": "N", "count": 4, "mean_charge": -1.91, "in_the_perfect_crystal": -2.41}]}, "+1": {"guest": 1.27, "atom_that_it_replaces": 2.16, "nearest_neighbours": [{"element": "N", "count": 4, "mean_charge": -2.03, "in_the_perfect_crystal": -2.41}]}, "0": {"guest": 1.05, "atom_that_it_replaces": 2.16, "nearest_neighbours": [{"element": "N", "count": 4, "mean_charge": -2.16, "in_the_perfect_crystal": -2.41}]}, "−1": {"guest": 0.75, "atom_that_it_replaces": 2.16, "nearest_neighbours": [{"element": "N", "count": 5, "mean_charge": -2.31, "in_the_perfect_crystal": -2.43}]}, "−2": {"guest": 0.42, "atom_that_it_replaces": 2.16, "nearest_neighbours": [{"element": "N", "count": 4, "mean_charge": -2.36, "in_the_perfect_crystal": -2.41}]}}}, "second_code": {"method": "Our DFT code repeated the stable states in r²SCAN as single points on VASP's structures and spins, with its own PAW files and its own energies of the elements. It then searched each for a lower electronic state, with the spin free and the atoms held. The structures, the band edges, any change in a larger supercell and any hydrogen-like estimate are taken from the first calculation, so those aren't checked.", "levels_above_valence_band": {"(+3/+2)": {"VASP_eV": 0.2, "dft_eV": 0.24, "difference_as_percent_of_the_gap": 0.8}, "(+2/+1)": {"VASP_eV": 0.9, "dft_eV": 0.95, "difference_as_percent_of_the_gap": 0.9}, "(+1/0)": {"VASP_eV": 2.42, "dft_eV": 2.43, "difference_as_percent_of_the_gap": 0.2}, "(0/−1)": {"VASP_eV": 3.06, "dft_eV": 3.05, "difference_as_percent_of_the_gap": -0.2}, "(−1/−2)": {"VASP_eV": 4.11, "dft_eV": 4.06, "difference_as_percent_of_the_gap": -1.0}}, "formation_energy_from_the_elements_in_mid_gap": {"VASP_eV": 3.6, "dft_eV": 3.53, "difference_as_percent": -1.9}, "search_by_charge": {"+3": "It found no state more than 0.05 eV lower.", "+2": "It found no state more than 0.05 eV lower.", "+1": "It found no state more than 0.05 eV lower.", "0": "It found no state more than 0.05 eV lower.", "−1": "It found no state more than 0.05 eV lower.", "−2": "It found no state more than 0.05 eV lower."}}, "g0w0": {"method": "Our DFT code ran G₀W₀ from r²SCAN, without spin–orbit coupling, on the host's own cell, with a k-mesh of 3×3×3, and on the defect's closed shells, with the supercell's 96 sites and one k-point. A closed shell's quasiparticle gives the level with the atoms held, and our own code corrects that for the cell's size, taking its charge as a point. VASP's energy of the relaxation that follows is added where an electron leaves, and subtracted where one arrives. A level that takes several electrons at once is the mean of its steps. These levels weren't converged in the cell's size or checked against measurements, and a d or f level can depend strongly on the functional from which G₀W₀ starts.", "host's_gap_eV": 5.84, "levels": {"(+2/+1)": {"r²SCAN's_level_as_percent_of_HSE06's_gap": 18, "G₀W₀'s_level_above_its_valence_band_eV": 1.11, "as_percent_of_its_gap": 19, "steps": [{"from_charge": 1, "to_charge": 2, "G₀W₀'s_level_with_the_atoms_held_eV": 0.53, "r²SCAN's_relaxation_energy_eV": 0.52, "change_in_a_larger_supercell_eV": 0.06}]}, "(+1/0)": {"r²SCAN's_level_as_percent_of_HSE06's_gap": 48, "G₀W₀'s_level_above_its_valence_band_eV": 2.63, "as_percent_of_its_gap": 45, "steps": [{"from_charge": 1, "to_charge": 0, "G₀W₀'s_level_with_the_atoms_held_eV": 3.38, "r²SCAN's_relaxation_energy_eV": 0.74, "change_in_a_larger_supercell_eV": -0.01}]}}}}, "HSE06": {"method": {"name": "HSE06 supercell at one k-point, with the atoms relaxed from where r²SCAN left them after a search in PBEsol, and corrected for its size, with r²SCAN's changes of energy in a larger supercell of 240 atoms", "program": "Our DFT code, after the semilocal runs in VASP 6.6.1, with our own scripts for the search, the relaxations and the size correction", "known_error": "As it's run here, against 33 measured levels of 4d and 5d metals on a site (21 in Si or Ge), this method was 0.12 eV off on average, or 10% of the gap (32% at worst), and mostly too high, where guessing mid-gap is 26% off. Any that it didn't find in the gap (6) count as at its edge. That passed our mark. The tests of the method as it's run here weren't blind: the calculation, and our rules for which values count, were refined after results on those cases had been seen, though nothing was fitted to them."}, "values": {"host_band_gap_eV": 5.04, "stable_charges": [2, 1, 0, -1, -2], "transition_levels": [{"charges": "+2/+1", "above_valence_band_eV": 0.61, "below_conduction_band_eV": 4.44}, {"charges": "+1/0", "above_valence_band_eV": 2.22, "below_conduction_band_eV": 2.82}, {"charges": "0/-1", "above_valence_band_eV": 2.8, "below_conduction_band_eV": 2.25}, {"charges": "-1/-2", "above_valence_band_eV": 3.94, "below_conduction_band_eV": 1.11}], "capture_of_a_carrier": {"charge_before": -1, "captures": "hole", "zero_phonon_line_eV": 2.8, "relaxation_energy_eV": 0.74, "mean_phonon_energy_meV": 78, "huang_rhys_factor": 9.6, "classical_barrier_to_nonradiative_capture_eV": 1.42, "emission_peak_if_radiative_eV": 2.05, "emission_width_at_300_K_eV": 0.6}}}, "DD-RSH-CAM": {"method": {"name": "DD-RSH-CAM supercell at one k-point, with the atoms relaxed from where r²SCAN left them after a search in PBEsol, and corrected for its size, with r²SCAN's changes of energy in a larger supercell of 240 atoms", "program": "Our DFT code, after the semilocal runs in VASP 6.6.1, with our own scripts for the search, the relaxations and the size correction", "known_error": "As it's run here, against 31 measured levels of 4d and 5d metals on a site (21 in Si or Ge), this method was 0.17 eV off on average, or 13% of the gap (32% at worst), and mostly too high, where guessing mid-gap is 25% off. Any that it didn't find in the gap (6) count as at its edge. That passed our mark. It gave no value for 2 more. The tests of the method as it's run here weren't blind: the calculation, and our rules for which values count, were refined after results on those cases had been seen, though nothing was fitted to them."}, "values": {"host_band_gap_eV": 5.89, "stable_charges": [3, 2, 1, 0, -1, -2], "transition_levels": [{"charges": "+3/+2", "above_valence_band_eV": 0.25, "below_conduction_band_eV": 5.65}, {"charges": "+2/+1", "above_valence_band_eV": 0.99, "below_conduction_band_eV": 4.9}, {"charges": "+1/0", "above_valence_band_eV": 2.63, "below_conduction_band_eV": 3.27}, {"charges": "0/-1", "above_valence_band_eV": 3.23, "below_conduction_band_eV": 2.66}, {"charges": "-1/-2", "above_valence_band_eV": 4.31, "below_conduction_band_eV": 1.58}], "capture_of_a_carrier": {"charge_before": -1, "captures": "hole", "zero_phonon_line_eV": 3.23, "relaxation_energy_eV": 0.79, "mean_phonon_energy_meV": 78, "huang_rhys_factor": 10.2, "classical_barrier_to_nonradiative_capture_eV": 1.88, "emission_peak_if_radiative_eV": 2.44, "emission_width_at_300_K_eV": 0.61}}}}, "agreement": "The functionals r²SCAN, HSE06 and DD-RSH-CAM agree that this defect can turn positive (a donor level) or negative (an acceptor level), but not on its charges: in r²SCAN and DD-RSH-CAM it is stable at a charge of +3, +2, +1, 0, −1 and −2; in HSE06 at +2, +1, 0, −1 and −2. A level counts here however deep it is, and needn't dope the crystal. Of the levels that can be compared, (−1/−2) differs most: r²SCAN, HSE06 and DD-RSH-CAM put it 81%, 78% and 73% of the way up their gaps, and differ by 8% of the gap. These results aren't independent: the hybrids start from r²SCAN's structures and spins, or from each other's, and try no other charge, and r²SCAN takes HSE06's band edges.", "formation_energy_from_the_elements_in_mid_gap": {"about": "The guest comes from its element at 0 K, and any atom that it replaces returns to its own, so no compound limits their chemical potentials. The Fermi level is in the middle of HSE06's gap, and each method has its own lowest charge there. The elements have r²SCAN's structures and magnetic orders in each method, but for weak moments and moves worth under 0.05 eV, and any change that r²SCAN found in a larger supercell is added in each. Unless it's noted otherwise, the r²SCAN and rev-vdW-DF2 values are VASP's, shifted by our DFT code's difference from it on single points in r²SCAN. The HSE06 value comes from the same code and supercells as its levels, with no dispersion forces. The rev-vdW-DF2 value comes from single points in VASP on r²SCAN's structures and spins, at each charge within 0.5 eV of the lowest in r²SCAN. HSE06's and rev-vdW-DF2's formation energies haven't been checked against measurements. HSE06's value rests on elemental Ru, and a hybrid is poorly suited to a metal with partly filled d bands.", "r²SCAN": {"program": "VASP, shifted towards our DFT code", "charge": 0, "energy_eV": 3.53}, "HSE06": {"program": "our DFT code", "charge": 0, "energy_eV": 3.1, "by_charge_with_fermi_level_at_valence_band_top_eV": {"+2": 0.27, "+1": 0.87, "0": 3.1, "−1": 5.89, "−2": 9.83}}, "rev-vdW-DF2": {"program": "VASP, shifted towards our DFT code", "charge": 0, "energy_eV": 4.0}, "agreement": {"on_the_sign": "they agree", "spread_eV": 0.9, "spread_as_percent_of_the_mean_size": 25}}, "explaining_quantities": {"about": "These are for the first supercell, and the charges that came out stable, except those whose energy is only an estimate. Each functional relaxes from the last one's structure, and stops once it's predicted to gain under 8 meV more (16 in r²SCAN, after its first step), so distances may be a few hundredths of an Å off its own minimum, or still the last one's. One k-point can split bonds that should be equal, by as much as 6% for a soft centre in a narrow gap, and so a splitting of that size doesn't show a real distortion. A guest's move off its site may be false too. Orbitals are Kohn–Sham ones at the supercell's one k-point, which misses the band edges, and count from that functional's own valence-band top with no correction for the cell's charge, so they aren't transition levels. The nearest atoms needn't all be bonded.", "host_band_edges_on_r²SCAN's_structure_with_the_mean_potentials_aligned": {"r²SCAN": {"valence_band_top_eV": 0.0, "conduction_band_bottom_eV": 4.35}, "HSE06": {"valence_band_top_eV": -0.65, "conduction_band_bottom_eV": 4.43}}, "host_static_permittivity_in_r²SCAN_principal_values": [8.9, 9.5, 9.6], "r²SCAN": {"moments_and_shares": "within VASP's atomic spheres", "nearest_atoms_of_the_replaced_atom_Å": {"N": [1.63, 1.68, 1.71, 1.71]}, "by_charge": {"+3": {"nearest_atoms_Å": {"N": [1.88, 1.88, 1.88, 1.92]}, "guest_off_its_site_Å": 0.18, "largest_move_of_a_host_atom_Å": 0.23, "the_cell's_moment_μB": 2, "moment_on_the_guest_μB": 1.09, "highest_filled_orbital": {"eV": -0.28, "percent_on_the_guest": 1}, "lowest_empty_orbital": {"eV": 0.35, "percent_on_the_guest": 61}}, "+2": {"nearest_atoms_Å": {"N": [1.88, 1.93, 1.94, 2.0]}, "guest_off_its_site_Å": 0.23, "largest_move_of_a_host_atom_Å": 0.28, "the_cell's_moment_μB": 1, "moment_on_the_guest_μB": 0.64, "highest_filled_orbital": {"eV": 0.31, "percent_on_the_guest": 63}, "lowest_empty_orbital": {"eV": 0.73, "percent_on_the_guest": 67}}, "+1": {"nearest_atoms_Å": {"N": [1.96, 1.97, 1.97, 2.08]}, "guest_off_its_site_Å": 0.27, "largest_move_of_a_host_atom_Å": 0.34, "the_cell's_moment_μB": 0, "highest_filled_orbital": {"eV": 0.76, "percent_on_the_guest": 70}, "lowest_empty_orbital": {"eV": 2.18, "percent_on_the_guest": 69}}, "0": {"nearest_atoms_Å": {"N": [2.05, 2.06, 2.07, 2.13]}, "guest_off_its_site_Å": 0.33, "largest_move_of_a_host_atom_Å": 0.5, "the_cell's_moment_μB": 1, "moment_on_the_guest_μB": 0.7, "highest_filled_orbital": {"eV": 1.73, "percent_on_the_guest": 67}, "lowest_empty_orbital": {"eV": 2.49, "percent_on_the_guest": 71}}, "-1": {"nearest_atoms_Å": {"N": [2.16, 2.17, 2.17, 2.18, 2.57]}, "guest_off_its_site_Å": 0.36, "largest_move_of_a_host_atom_Å": 0.57, "the_cell's_moment_μB": 2, "moment_on_the_guest_μB": 1.5, "highest_filled_orbital": {"eV": 2.05, "percent_on_the_guest": 70}, "lowest_empty_orbital": {"eV": 3.49, "percent_on_the_guest": 71}}, "-2": {"nearest_atoms_Å": {"N": [2.25, 2.25, 2.27, 2.28]}, "guest_off_its_site_Å": 0.22, "largest_move_of_a_host_atom_Å": 0.63, "the_cell's_moment_μB": 3, "moment_on_the_guest_μB": 2.28, "highest_filled_orbital": {"eV": 2.79, "percent_on_the_guest": 71}, "lowest_empty_orbital": {"eV": 4.26, "percent_on_the_guest": 84}}}}, "HSE06": {"moments_and_shares": "Hirshfeld's and Voronoi's, in our DFT code", "nearest_atoms_of_the_replaced_atom_Å": {"N": [1.63, 1.68, 1.71, 1.71]}, "by_charge": {"+2": {"nearest_atoms_Å": {"N": [1.86, 1.9, 1.92, 1.98]}, "guest_off_its_site_Å": 0.23, "largest_move_of_a_host_atom_Å": 0.26, "the_cell's_moment_μB": 1, "moment_on_the_guest_μB": 0.65, "highest_filled_orbital": {"eV": 0.04, "percent_on_the_guest": 40}, "lowest_empty_orbital": {"eV": 1.75, "percent_on_the_guest": 55}}, "+1": {"nearest_atoms_Å": {"N": [1.94, 1.95, 1.94, 2.06]}, "guest_off_its_site_Å": 0.27, "largest_move_of_a_host_atom_Å": 0.33, "the_cell's_moment_μB": 0, "highest_filled_orbital": {"eV": 0.49, "percent_on_the_guest": 49}, "lowest_empty_orbital": {"eV": 3.25, "percent_on_the_guest": 48}}, "0": {"nearest_atoms_Å": {"N": [2.03, 2.05, 2.06, 2.11]}, "guest_off_its_site_Å": 0.33, "largest_move_of_a_host_atom_Å": 0.49, "the_cell's_moment_μB": 1, "moment_on_the_guest_μB": 0.7, "highest_filled_orbital": {"eV": 1.6, "percent_on_the_guest": 47}, "lowest_empty_orbital": {"eV": 3.5, "percent_on_the_guest": 51}}, "-1": {"nearest_atoms_Å": {"N": [2.15, 2.16, 2.16, 2.17, 2.56]}, "guest_off_its_site_Å": 0.35, "largest_move_of_a_host_atom_Å": 0.56, "the_cell's_moment_μB": 2, "moment_on_the_guest_μB": 1.48, "highest_filled_orbital": {"eV": 1.91, "percent_on_the_guest": 49}, "lowest_empty_orbital": {"eV": 4.63, "percent_on_the_guest": 53}}, "-2": {"nearest_atoms_Å": {"N": [2.24, 2.26, 2.26, 2.26]}, "guest_off_its_site_Å": 0.15, "largest_move_of_a_host_atom_Å": 0.62, "the_cell's_moment_μB": 3, "moment_on_the_guest_μB": 2.26, "highest_filled_orbital": {"eV": 2.69, "percent_on_the_guest": 52}, "lowest_empty_orbital": {"eV": 5.39, "percent_on_the_guest": 52}}}}, "DD-RSH-CAM": {"moments_and_shares": "Hirshfeld's and Voronoi's, in our DFT code", "nearest_atoms_of_the_replaced_atom_Å": {"N": [1.63, 1.68, 1.71, 1.71]}, "by_charge": {"+3": {"nearest_atoms_Å": {"N": [1.84, 1.85, 1.85, 1.87]}, "guest_off_its_site_Å": 0.15, "largest_move_of_a_host_atom_Å": 0.19, "the_cell's_moment_μB": 2, "moment_on_the_guest_μB": 1.24, "highest_filled_orbital": {"eV": -0.32, "percent_on_the_guest": 0}, "lowest_empty_orbital": {"eV": 2.35, "percent_on_the_guest": 51}}, "+2": {"nearest_atoms_Å": {"N": [1.85, 1.9, 1.92, 1.97]}, "guest_off_its_site_Å": 0.22, "largest_move_of_a_host_atom_Å": 0.25, "the_cell's_moment_μB": 1, "moment_on_the_guest_μB": 0.72, "highest_filled_orbital": {"eV": -0.14, "percent_on_the_guest": 33}, "lowest_empty_orbital": {"eV": 2.88, "percent_on_the_guest": 57}}, "+1": {"nearest_atoms_Å": {"N": [1.94, 1.94, 1.94, 2.04]}, "guest_off_its_site_Å": 0.24, "largest_move_of_a_host_atom_Å": 0.31, "the_cell's_moment_μB": 0, "highest_filled_orbital": {"eV": 0.22, "percent_on_the_guest": 42}, "lowest_empty_orbital": {"eV": 4.3, "percent_on_the_guest": 48}}, "0": {"nearest_atoms_Å": {"N": [2.03, 2.05, 2.07, 2.09]}, "guest_off_its_site_Å": 0.3, "largest_move_of_a_host_atom_Å": 0.48, "the_cell's_moment_μB": 1, "moment_on_the_guest_μB": 0.75, "highest_filled_orbital": {"eV": 1.37, "percent_on_the_guest": 41}, "lowest_empty_orbital": {"eV": 4.56, "percent_on_the_guest": 52}}, "-1": {"nearest_atoms_Å": {"N": [2.14, 2.17, 2.17, 2.18, 2.6]}, "guest_off_its_site_Å": 0.31, "largest_move_of_a_host_atom_Å": 0.56, "the_cell's_moment_μB": 2, "moment_on_the_guest_μB": 1.57, "highest_filled_orbital": {"eV": 1.73, "percent_on_the_guest": 45}, "lowest_empty_orbital": {"eV": 5.62, "percent_on_the_guest": 52}}, "-2": {"nearest_atoms_Å": {"N": [2.25, 2.28, 2.29, 2.29]}, "guest_off_its_site_Å": 0.12, "largest_move_of_a_host_atom_Å": 0.64, "the_cell's_moment_μB": 3, "moment_on_the_guest_μB": 2.38, "highest_filled_orbital": {"eV": 2.49, "percent_on_the_guest": 76}, "lowest_empty_orbital": {"eV": 6.63, "percent_on_the_guest": 36}}}}}, "structure": {"host": {"relaxed_in": "r²SCAN", "relaxed_by": "our DFT code", "cell": {"a": 9.766, "b": 6.092, "c": 7.183, "beta": 132.7}, "sites": [["Al", "2a", 0, 0, 0], ["Al", "2a", 0.0951, 0, 0.6771], ["Al", "2a", 0.5158, 0, 0.004], ["Al", "4b", 0.2637, 0.2519, 0.5113], ["Al", "4b", 0.3422, 0.2447, 0.1726], ["B", "2a", 0.5887, 0, 0.6741], ["N", "2a", 0.3234, 0, 0.0039], ["N", "2a", 0.4203, 0, 0.671], ["N", "2a", 0.7938, 0, 0.9766], ["N", "2a", 0.9055, 0, 0.6749], ["N", "4b", 0.0727, 0.2707, 0.5221], ["N", "4b", 0.1504, 0.2458, 0.1743]], "starting_structure": "an ordered model of a disordered alloy, made by putting other elements into a structure from the Materials Project or the Crystallography Open Database and relaxing it with the learned potential PET-OMat"}, "defect_in_r²SCAN": {"supercell_vectors_Å": [[9.766, 0.0, 0.005], [4.883, -9.137, 0.003], [-0.018, 0.0, -10.558]], "the_16_nearest_atoms_from_the_guest_by_charge_Å": {"+3": [["N", 0.41, 0.0, 1.83], ["N", 0.48, -1.59, -0.89], ["N", 0.47, 1.59, -0.89], ["N", -1.92, 0.0, 0.01], ["N", 2.79, 0.0, 0.03], ["Al", 2.37, 0.0, 1.84], ["Al", 2.46, -1.58, -0.87], ["Al", 2.46, 1.59, -0.87], ["Al", -0.18, -1.54, -2.76], ["Al", -0.18, 1.54, -2.76], ["Al", -2.58, 0.0, 1.85], ["Al", -0.16, -3.18, 0.07], ["Al", -0.16, 3.18, 0.07], ["Al", -2.65, -1.6, -0.88], ["Al", -2.65, 1.6, -0.88], ["Al", -0.16, 1.65, 2.77]], "+2": [["N", 0.35, -0.02, 1.85], ["N", 0.45, 1.61, -0.96], ["N", 0.45, -1.63, -0.96], ["N", -2.0, -0.01, -0.03], ["N", 2.72, -0.01, -0.01], ["Al", 2.3, -0.01, 1.8], ["Al", 2.39, 1.58, -0.92], ["Al", 2.38, -1.6, -0.92], ["Al", -0.2, 3.15, 0.01], ["Al", -2.62, -0.01, 1.78], ["Al", -0.2, -3.17, 0.01], ["Al", -0.23, 1.53, -2.78], ["Al", -0.22, 1.63, 2.72], ["Al", -0.22, -1.55, -2.77], ["Al", -0.22, -1.66, 2.72], ["Al", -2.68, 1.56, -0.9]], "+1": [["N", 0.43, 1.68, -0.93], ["N", 0.43, -1.68, -0.93], ["N", 0.34, 0.0, 1.94], ["N", -2.08, 0.0, 0.01], ["N", 2.67, 0.0, 0.03], ["Al", 2.23, 0.0, 1.85], ["Al", 2.33, -1.6, -0.88], ["Al", 2.33, 1.6, -0.88], ["Al", -0.26, 1.55, -2.71], ["Al", -0.26, -1.55, -2.71], ["Al", -0.24, 3.15, 0.05], ["Al", -0.24, -3.15, 0.05], ["Al", -2.64, 0.0, 1.8], ["Al", -0.25, -1.61, 2.75], ["Al", -0.25, 1.61, 2.75], ["Al", -2.71, 1.55, -0.85]], "0": [["N", 0.29, 0.05, 2.03], ["N", 0.39, 1.81, -0.91], ["N", 0.39, -1.79, -0.96], ["N", -2.13, 0.02, 0.05], ["N", 2.6, 0.02, 0.06], ["Al", 2.14, 0.04, 1.89], ["Al", 2.24, -1.59, -0.85], ["Al", 2.24, 1.63, -0.84], ["Al", -0.3, -1.54, -2.66], ["Al", -0.3, 1.59, -2.64], ["Al", -0.29, -3.14, 0.08], ["Al", -0.3, -1.56, 2.78], ["Al", -0.29, 3.19, 0.09], ["Al", -2.68, 0.03, 1.82], ["Al", -2.75, -1.52, -0.8], ["Al", -0.3, 1.64, 2.79]], "-1": [["N", 0.37, -1.88, -1.01], ["N", 0.37, 1.88, -1.01], ["N", -2.17, 0.0, 0.04], ["N", 0.27, 0.0, 2.17], ["N", 2.57, 0.0, 0.06], ["Al", 2.08, 0.0, 1.89], ["Al", 2.18, -1.6, -0.86], ["Al", 2.18, 1.61, -0.86], ["Al", -0.33, 1.56, -2.66], ["Al", -0.33, -1.56, -2.66], ["Al", -0.32, -3.15, 0.07], ["Al", -0.32, 3.16, 0.07], ["Al", -0.33, -1.59, 2.78], ["Al", -0.33, 1.6, 2.78], ["Al", -2.7, 0.0, 1.81], ["Al", -2.77, -1.53, -0.8]], "-2": [["N", 0.57, -1.92, -1.02], ["N", 0.57, 1.92, -1.01], ["N", 0.45, 0.01, 2.22], ["N", -2.28, 0.01, 0.06], ["N", 2.88, 0.0, 0.08], ["Al", 2.24, 0.01, 1.85], ["Al", 2.34, -1.56, -0.82], ["Al", 2.35, 1.56, -0.82], ["Al", -0.17, 1.56, -2.62], ["Al", -0.16, -1.55, -2.63], ["Al", -0.16, -3.14, 0.08], ["Al", -0.16, 3.15, 0.08], ["Al", -2.64, -1.54, -0.79], ["Al", -2.58, 0.01, 1.83], ["Al", -2.64, 1.56, -0.79], ["Al", -0.17, -1.58, 2.79]]}}}, "notes": {"on all the methods": ["Charges from +3 to −5 were calculated, in a supercell of 96 atoms whose images lie 9.8 Å apart. There, at one mean-value k-point, away from Γ, VASP relaxed 100 defect structures with PBEsol, and then, with r²SCAN, the best at each charge that the defect held. A relaxation stops, often at its first step in the second functional, once it is predicted to gain under 4 meV more in the first or 8 meV in the second (16 after its first step), and that gain is counted. One that runs out of steps may have up to 50 meV left. The size correction (after Kumagai and Oba) uses a static permittivity of 8.9 to 9.6 by axis. Of the structures in PBEsol, 36 began from random distortions, at charges of +3, +2, +1, 0, −1, −2 and −3. Where PBEsol left other forms near the best there, the lowest few were relaxed in r²SCAN too. Last, eight in PBEsol began from the best structure of a nearby charge. That stage found no clearly lower state that is counted. Since the first supercell's size can decide between close structures, one more of them, at a charge of −2, was relaxed in r²SCAN in a larger one too. No clearly lower state came of that.", "Only the nearest neighbours are listed, so longer bonds may be left out.", "Every value leaves out spin–orbit coupling, which in r²SCAN hardly changes the host's gap.", "The host was relaxed with its symmetry kept. On a coarser k-mesh that both codes took, VASP's gap with the supercell's PAW files differs from our DFT code's in HSE06 by −0.005 eV (−0.1%), and in DD-RSH-CAM by −0.019 eV (−0.3%).", "DD-RSH-CAM's share of exact exchange comes from the electronic permittivity in r²SCAN, and wasn't made self-consistent. Fitted to the screening in the random-phase approximation on r²SCAN's bands, its inverse range is 1.45 Å⁻¹.", "The search can still miss a lower structure. In 91 settled defects of a random sample, twelve further random starting structures at each charge that they held lowered the least energy at some Fermi level by over 0.1 eV in 11, in r²SCAN's first supercell. The median of those falls was 0.4 eV (17% of the gap), and the largest 1.9 eV. Counting unstable charges too, 27 of 424 states fell by over 0.1 eV. This record's values include no such further random structures.", "To scale any error here, 0.1 eV is 2% of this crystal's gap in HSE06. The tests and other runs of ours that the methods' notes cite mostly used earlier builds of the programs."], "on r²SCAN": ["Aligned by the mean electrostatic potential, HSE06's valence-band top lies 0.65 eV below r²SCAN's, and its conduction-band bottom 0.08 eV above r²SCAN's, whose gap is 4.35 eV with the supercell's settings. Unless it is said below, a deep level stays put while those edges move, so its depth changes by that edge's shift.", "With r²SCAN, VASP also relaxed the states that are stable or nearly so in a larger supercell, of 240 atoms whose images lie 14.4 Å apart, and corrected them likewise. That changed their energies by −0.25 eV at +3, −0.14 eV at +2, −0.08 eV at +1, −0.08 eV at 0, −0.14 eV at −1, −0.33 eV at −2 and −0.36 eV at −3. The results include those changes, while the structures and the relaxation that follows a capture are the first cell's. Any other charge takes the change of the nearest one that was repeated. Counting from the valence-band top, the first cell alone gave (+3/+2) at 0.10 eV; (+2/+1) at 0.84 eV; (+1/0) at 2.43 eV; (0/−1) at 3.11 eV; (−1/−2) at 4.30 eV. A still larger cell might move (+3/+2) and (−1/−2) by up to as much again, either way.", "At a charge of −1, with two unpaired electrons and 85% of the atoms' spin on one Ru, it has 5 N at 2.16 to 2.57 Å, where B had 4 N at 1.63 to 1.71 Å, and lies 0.4 Å off the site. At a charge of −2, with three unpaired electrons and 87% of the atoms' spin on one Ru, it has 4 N at 2.25 to 2.28 Å, where B had 4 N at 1.63 to 1.71 Å. At a charge of 0, with one unpaired electron and 82% of the atoms' spin on one Ru, it has 4 N at 2.05 to 2.13 Å, where B had 4 N at 1.63 to 1.71 Å, and lies 0.3 Å off the site. At a charge of +1, it has 4 N at 1.96 to 2.08 Å, where B had 4 N at 1.63 to 1.71 Å, and lies 0.3 Å off the site. At a charge of +2, with one unpaired electron and 71% of the atoms' spin on one Ru, it has 4 N at 1.88 to 2.00 Å, where B had 4 N at 1.63 to 1.71 Å.", "These energies put the crystal 135 meV per atom above its competing phases of other formulas, so it is taken as level with them, which narrows the chemical potentials' range or fixes them.", "At a charge of +1 the defect can capture an electron from the conduction-band bottom, which frees 2.66 eV. The atoms then move, by 1.2 amu^½ Å in mass-weighted distance, and give 0.74 eV to phonons, so the emission peaks at 1.93 eV. Of that relaxation, 0.24 eV is the correction for the cell's size, mostly for the ions' polarisation beyond it. The motion and its forces are only those within the cell. By the forces that set off that motion, the phonons' mean energy is 87 meV, and so the Huang–Rhys factor is 8.5. That makes the band 0.60 eV wide at half its height in the cold, and 0.62 eV at 300 K. The two states' parabolas cross 1.3 eV up, which is the classical barrier to capture without light. Any error in HSE06's gap passes into these energies. Stiff modes rule the phonons' mean energy, so the Huang–Rhys factor is a lower bound. This isn't the light of a transition within Ru's own d or f shells, which wasn't calculated. The electron is taken from its band's edge, though by this method it first traps itself in this crystal, by perhaps 0.32 eV, which would lower the zero-phonon line by as much. In our tests of an earlier version of this method in GaN, emission peaks were 0.15 to 0.9 eV too low, or 4 to 26% of its gap.", "Where Ru has a partly filled d or f shell, its levels are less sure, since r²SCAN misplaces such a shell. That near the valence-band top, and at so high a charge, (+3/+2) may not lie in the gap at all, given the error of the correction for the cell's size.", "With the Fermi level at the valence-band top, the formation energy is 25.54 eV at a charge of −5. By these runs that charge is never stable, and in a larger cell the defect may not keep it.", "N₂ is taken as no richer than at 1000 K and 1 bar, and all else is at 0 K. With the Fermi level less than 0.75 eV above the valence-band top, or less than 0.59 eV below the conduction-band bottom, its energy is below zero, so it would form until it had pushed the Fermi level back. No growth is in equilibrium with so unstable a crystal. ", "The supercell's shape and volume were held, and the strain around this Ru reaches its images, so the formation energies may be too high or too low.", "The size correction reaches 2.5 eV in the first supercell, so the energy at a charge of +3 and −4 is less sure. The level (+3/+2) lies inside r²SCAN's own valence band, and would leave the gap if it moved with that edge to HSE06's. Its structure at a charge of +3 isn't described here, and may differ by bonds that are broken or made. HSE06 often makes so wide a gap too narrow, by a few tenths of an eV or, in the widest, by over 2 eV, so levels may lie further from one edge or both than is given, and one just inside the true gap may be missed. The edges' error also passes into the formation energies of charged states, and of those with a shallow or localised carrier.", "The chemical potentials rest on energies at 0 K in r²SCAN, by our DFT code, of the elements, the host and any competing phases, each relaxed within its symmetry and searched for lower magnetic states in small cells. Those phases were picked from lists of known and predicted crystals by earlier calculations and learned potentials' estimates, so one may have been missed. Unmeasured cells that seem to be only the host with a little of the guest weren't counted."], "on HSE06": ["Our DFT code then relaxed the perfect cell and twelve of the defect's structures in HSE06, on the same lattice. The perfect cell's atoms moved by up to 0.01 Å, which gained 0.01 eV, and the defect's structures were given the same moves beforehand. The valence-band top and the gap of 5.04 eV are HSE06's by our DFT code for the crystal's own cell, whose atoms were relaxed likewise, but on a k-mesh and with its symmetry kept. That narrowed the gap by 0.04 eV.", "At each structure's end our DFT code searched for a lower electronic state, with the net spin free. The atoms were held in that search, so it can miss a state that is lower only once they have moved. For the states that count it found none more than 0.03 eV lower.", "With r²SCAN, VASP also relaxed the states that are stable or nearly so in a larger supercell, of 240 atoms whose images lie 14.4 Å apart, and corrected them likewise. That changed their energies by −0.25 eV at +3, −0.14 eV at +2, −0.08 eV at +1, −0.08 eV at 0, −0.14 eV at −1, −0.33 eV at −2 and −0.36 eV at −3. HSE06 wasn't run in that cell, and its energies at those charges are given the same changes. A still larger cell might move a level by up to as much again, either way. Any other charge takes the change of the nearest one that was repeated.", "As the Fermi level rises through the gap, the defect's charge goes from +2 to +1, then 0, then −1, then −2. (+2/+1) lies 0.61 eV above the valence-band top and 4.44 eV below the conduction-band bottom. (+1/0) lies 2.22 eV above the valence-band top and 2.82 eV below the conduction-band bottom. (0/−1) lies 2.80 eV above the valence-band top and 2.25 eV below the conduction-band bottom. (−1/−2) lies 3.94 eV above the valence-band top and 1.11 eV below the conduction-band bottom.", "Counting from the valence-band top, the study from r²SCAN's energies, in HSE06's gap of 5.08 eV on r²SCAN's structure, has (+3/+2) at 0.20 eV; (+2/+1) at 0.90 eV; (+1/0) at 2.42 eV; (0/−1) at 3.06 eV; (−1/−2) at 4.11 eV.", "At a charge of −1, with two unpaired electrons and 74% of the atoms' spin on one Ru, it has 5 N at 2.15 to 2.56 Å, where B had 4 N at 1.63 to 1.71 Å, and lies 0.4 Å off the site. At a charge of 0, with one unpaired electron and 70% of the atoms' spin on one Ru, it has 4 N at 2.03 to 2.11 Å, where B had 4 N at 1.63 to 1.71 Å, and lies 0.3 Å off the site. At a charge of −2, with three unpaired electrons and 75% of the atoms' spin on one Ru, it has 4 N at 2.25 Å, where B had 4 N at 1.63 to 1.71 Å. At a charge of +1, it has 4 N at 1.94 to 2.06 Å, where B had 4 N at 1.63 to 1.71 Å, and lies 0.3 Å off the site. At a charge of +2, with one unpaired electron and 65% of the atoms' spin on one Ru, it has 4 N at 1.86 to 1.98 Å, where B had 4 N at 1.63 to 1.71 Å.", "The defect's own relaxation in HSE06 gained 0.04 eV at +3, 0.03 eV at +2, 0.02 eV at +1, 0.01 eV at 0, 0.01 eV at −1, 0.03 eV at −2, 0.02 eV at −3, 0.01 eV at −4 and 0.03 eV at −5.", "At a charge of −1 the defect can capture a hole from the valence-band top, which frees 2.80 eV. The atoms then move, by 1.1 amu^½ Å in mass-weighted distance, and give 0.74 eV to phonons, so the emission peaks at 2.05 eV. Of that relaxation, 0.23 eV is the correction for the cell's size, mostly for the ions' polarisation beyond it. The motion and its forces are only those within the cell. By the forces that set off that motion, the phonons' mean energy is 78 meV, and so the Huang–Rhys factor is 9.6. That makes the band 0.57 eV wide at half its height in the cold, and 0.60 eV at 300 K. The two states' parabolas cross 1.4 eV up, which is the classical barrier to capture without light. Any error in HSE06's gap passes into these energies. Stiff modes rule the phonons' mean energy, so the Huang–Rhys factor is a lower bound. This isn't the light of a transition within Ru's own d or f shells, which wasn't calculated. This hybrid's light, as it's calculated here, wasn't checked against measurement.", "Where Ru has a partly filled d or f shell, its levels are less sure, since its starting structures and spins come from semilocal functionals, and a hybrid too can misplace such a shell.", "HSE06 often makes so wide a gap too narrow, by a few tenths of an eV or, in the widest, by over 2 eV, so levels may lie further from one edge or both than is given, and one just inside the true gap may be missed."], "on DD-RSH-CAM": ["Our DFT code then relaxed the perfect cell and 13 of the defect's structures in DD-RSH-CAM, on the same lattice. The perfect cell's atoms hardly moved. The valence-band top and the gap of 5.89 eV are DD-RSH-CAM's by our DFT code for the crystal's own cell, whose atoms were relaxed likewise, but on a k-mesh and with its symmetry kept. That hardly changed the gap. DD-RSH-CAM's share of exact exchange falls from 100% at short range to 23% at long range, which is the inverse of the crystal's electronic permittivity, and is half way between at 0.3 Å.", "At each structure's end our DFT code searched for a lower electronic state, with the net spin free. The atoms were held in that search, so it can miss a state that is lower only once they have moved. For the states that count it found none more than 0.03 eV lower.", "With r²SCAN, VASP also relaxed the states that are stable or nearly so in a larger supercell, of 240 atoms whose images lie 14.4 Å apart, and corrected them likewise. That changed their energies by −0.25 eV at +3, −0.14 eV at +2, −0.08 eV at +1, −0.08 eV at 0, −0.14 eV at −1, −0.33 eV at −2 and −0.36 eV at −3. DD-RSH-CAM wasn't run in that cell, and its energies at those charges are given the same changes. A still larger cell might move a level by up to as much again, either way. Any other charge takes the change of the nearest one that was repeated.", "As the Fermi level rises through the gap, the defect's charge goes from +3 to +2, then +1, then 0, then −1, then −2. (+3/+2) lies 0.25 eV above the valence-band top and 5.65 eV below the conduction-band bottom. (+2/+1) lies 0.99 eV above the valence-band top and 4.90 eV below the conduction-band bottom. (+1/0) lies 2.63 eV above the valence-band top and 3.27 eV below the conduction-band bottom. (0/−1) lies 3.23 eV above the valence-band top and 2.66 eV below the conduction-band bottom. (−1/−2) lies 4.31 eV above the valence-band top and 1.58 eV below the conduction-band bottom.", "Counting from the valence-band top, the study from r²SCAN's energies, in HSE06's gap of 5.1 eV, has (+3/+2) at 0.20 eV; (+2/+1) at 0.90 eV; (+1/0) at 2.42 eV; (0/−1) at 3.06 eV; (−1/−2) at 4.11 eV. That puts (+3/+2) 4.88 eV, (+2/+1) 4.18 eV, (+1/0) 2.66 eV, (0/−1) 2.03 eV and (−1/−2) 0.97 eV below HSE06's conduction-band bottom.", "At a charge of −1, with two unpaired electrons and 78% of the atoms' spin on one Ru, it has 5 N at 2.14 to 2.60 Å, where B had 4 N at 1.63 to 1.71 Å, and lies 0.3 Å off the site. At a charge of 0, with one unpaired electron and 74% of the atoms' spin on one Ru, it has 4 N at 2.03 to 2.09 Å, where B had 4 N at 1.63 to 1.71 Å, and lies 0.3 Å off the site. At a charge of −2, with three unpaired electrons and 80% of the atoms' spin on one Ru, it has 4 N at 2.25 to 2.29 Å, where B had 4 N at 1.63 to 1.71 Å. At a charge of +1, it has 4 N at 1.94 to 2.04 Å, where B had 4 N at 1.63 to 1.71 Å. At a charge of +2, with one unpaired electron and 71% of the atoms' spin on one Ru, it has 4 N at 1.85 to 1.97 Å, where B had 4 N at 1.63 to 1.71 Å.", "The defect's own relaxation in DD-RSH-CAM gained 0.09 eV at +3, 0.05 eV at +2, 0.04 eV at +1, 0.03 eV at 0, 0.03 eV at −1, 0.05 eV at −2, 0.04 eV at −3, 0.03 eV at −4 and 0.06 eV at −5.", "At a charge of −1 the defect can capture a hole from the valence-band top, which frees 3.23 eV. The atoms then move, by 1.1 amu^½ Å in mass-weighted distance, and give 0.79 eV to phonons, so the emission peaks at 2.44 eV. Of that relaxation, 0.24 eV is the correction for the cell's size, mostly for the ions' polarisation beyond it. The motion and its forces are only those within the cell. By the forces that set off that motion, the phonons' mean energy is 78 meV, and so the Huang–Rhys factor is 10. That makes the band 0.59 eV wide at half its height in the cold, and 0.61 eV at 300 K. The two states' parabolas cross 1.9 eV up, which is the classical barrier to capture without light. Any error in DD-RSH-CAM's gap passes into these energies. Stiff modes rule the phonons' mean energy, so the Huang–Rhys factor is a lower bound. This isn't the light of a transition within Ru's own d or f shells, which wasn't calculated. This hybrid's light, as it's calculated here, wasn't checked against measurement.", "Where Ru has a partly filled d or f shell, its levels are less sure, since its starting structures and spins come from semilocal functionals, and a hybrid too can misplace such a shell. That near the valence-band top, and at so high a charge, (+3/+2) may not lie in the gap at all, given the error of the correction for the cell's size."]}, "run_times": ["HSE06 single point, with a search for lower states, in our DFT code, 2 runs (96 atoms): 156 to 1,079 s each on 8 vCPUs (AMD EPYC, Intel Xeon).", "HSE06 relaxation, with a search for lower states, in our DFT code, 13 runs (96 atoms): 151 to 4,925 s each on 8 vCPUs (AMD EPYC, Intel Xeon).", "HSE06 band edges of the host in our DFT code (16 atoms): 18 s on 16 vCPUs (AMD EPYC).", "HSE06 relaxation of the host's own cell in our DFT code (16 atoms): 50 s on 8 vCPUs (AMD EPYC).", "HSE06 band edges of the host in our DFT code (16 atoms): 128 s on 8 vCPUs (Intel Xeon).", "DD-RSH-CAM single point, with a search for lower states, in our DFT code, 2 runs (96 atoms): 243 to 2,286 s each on 8 vCPUs (AMD EPYC, Intel Xeon).", "DD-RSH-CAM relaxation, with a search for lower states, in our DFT code, 14 runs (96 atoms): 151 to 5,073 s each on 8 vCPUs (AMD EPYC, Intel Xeon).", "DD-RSH-CAM band edges of the host in our DFT code (16 atoms): 27 s on 16 vCPUs (AMD EPYC).", "DD-RSH-CAM relaxation of the host's own cell in our DFT code (16 atoms): 93 s on 8 vCPUs (AMD EPYC).", "DD-RSH-CAM band edges of the host in our DFT code (16 atoms): 83 s on 8 vCPUs (AMD EPYC).", "HSE06 single point of a reference in our DFT code, 2 runs (2 to 12 atoms): 19 to 31 s each on 8 vCPUs (AMD EPYC).", "r²SCAN single point, with a search for lower states, in our DFT code, 7 runs (96 atoms): 30 to 305 s each on 8 vCPUs (AMD EPYC, Intel Xeon).", "r²SCAN single point of a reference in our DFT code, 2 runs (2 to 12 atoms): 3 to 7 s each on 8 vCPUs (AMD EPYC).", "G₀W₀ of the host in our DFT code (16 atoms): 20 s on 16 vCPUs (AMD EPYC).", "G₀W₀ of a doped supercell in our DFT code (96 atoms): 105 s on 16 vCPUs (AMD EPYC)."]}